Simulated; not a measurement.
{"formula": "Fe(C4H4N8)(SCN)2·2H2O", "space_group": "P-1", "property": "orbital make-up of the electronic states", "method": {"name": "r²SCAN+rVV10, with Löwdin's projections of the states", "program": "our DFT code", "known_error": "In our tests on 61 crystals, our DFT code and VASP agreed within 0.05 eV on a centre and 1 point on a share nine times in ten, but another choice of orbitals often changes a share by 10 to 60% of itself, and typically moves a centre by 0.1 eV, or by 0.3 for an early metal's d and 0.7 for a metal's p."}, "notes": ["Our DFT code projects the states on free atoms' orbitals, made orthogonal by Löwdin's method, and our own script averages over energy, so counts and shares are approximate.", "A shell's centre is the mean energy of the middle 80% of its filled states, over all its element's atoms, and its marks are the means around their 10% and 90% points. Its count includes its share of the bonds, so a formally empty shell has one too.", "Energies are from the valence-band top, and states are counted down to −12 eV. A shell may have gaps between its marks, so its centre is a mean and needn't be a level. Weight in a distant band can pull a mark far out, and the centre too.", "The shares of the highest filled and the lowest empty state are means over any states that are degenerate with them. Those within 0.3 eV can differ, since a flatter band nearby can outweigh that state.", "The rest of the states lies in shells that aren't named, such as most elements' outer s, or in no orbital, as between the atoms. Most metals' empty p shells aren't projected on, so their neighbours' counts and shares take in part of that weight."], "caution": "Some of these results are doubtful; see the notes after them.", "structure": {"cell": {"a": 5.861, "b": 6.671, "c": 8.668, "alpha": 84.17, "beta": 82.53, "gamma": 70.99}, "sites": [["Fe", "1a", 0, 0, 0], ["C", "2i", 0.0681, 0.7643, 0.7222], ["C", "2i", 0.2396, 0.3575, 0.2497], ["C", "2i", 0.3174, 0.1649, 0.7449], ["O", "2i", 0.3054, 0.7701, 0.041], ["N", "2i", 0.0369, 0.353, 0.3462], ["N", "2i", 0.0559, 0.5608, 0.5139], ["N", "2i", 0.0624, 0.1729, 0.1467], ["N", "2i", 0.1742, 0.1158, 0.835], ["N", "2i", 0.2575, 0.249, 0.1295], ["H", "2i", 0.2295, 0.7998, 0.6717], ["H", "2i", 0.3614, 0.4392, 0.2735], ["H", "2i", 0.3279, 0.764, 0.1518], ["H", "2i", 0.4574, 0.7881, 0.9863], ["S", "2i", 0.4784, 0.7643, 0.3735]], "relaxed_in": "r²SCAN+rVV10", "starting_structure": "a measured one from the Crystallography Open Database"}, "values": {"filled_shells": {"Fe 3d": {"electrons_per_atom": 6.5, "centre_eV": -0.99, "lower_mark_eV": -5.9, "upper_mark_eV": -0.1}, "C 2p": {"electrons_per_atom": 2.2, "centre_eV": -6.12, "lower_mark_eV": -9.8, "upper_mark_eV": -3.0}, "O 2p": {"electrons_per_atom": 5.0, "centre_eV": -6.26, "lower_mark_eV": -9.5, "upper_mark_eV": -3.6}, "N 2p": {"electrons_per_atom": 3.0, "centre_eV": -5.88, "lower_mark_eV": -9.6, "upper_mark_eV": -2.8}, "H 1s": {"electrons_per_atom": 0.5, "centre_eV": -8.65, "lower_mark_eV": -10.7, "upper_mark_eV": -6.3}, "S 3p": {"electrons_per_atom": 4.3, "centre_eV": -2.99, "lower_mark_eV": -6.8, "upper_mark_eV": -1.2}}, "shares_within_0.3_eV_of_the_valence_band_top_percent": {"Fe 3d": 76, "S 3p": 9, "C 2p": 7, "N 2p": 5, "O 2p": 2, "the rest": 1}, "shares_within_0.3_eV_of_the_conduction_band_bottom_percent": {"N 2p": 68, "C 2p": 21, "Fe 3d": 4, "S 3p": 3, "the rest": 2}, "shares_of_the_highest_filled_state_percent": {"Fe 3d": 73, "S 3p": 14, "C 2p": 6, "N 2p": 4, "O 2p": 2, "the rest": 1}, "shares_of_the_lowest_empty_state_percent": {"N 2p": 71, "C 2p": 24, "S 3p": 2, "the rest": 2}}, "ground_state": {"method": "r²SCAN+rVV10", "program": "our DFT code", "energy_above_hull_meV_per_atom": 336, "magnetic_order": "none"}, "notes_on_the_results": {"notes": ["What a shell has below the lowest energy that is counted, as in the 2s bands of N, O and F, is left out, so its count can be short. That limit may run through a band here, so the marks and centres of H 1s may depend on it.", "The remaining notes are on the crystal's structure and ground state.", "Its volume ends 8% smaller than in the measured structure from which it began. The calculation leaves out thermal and zero-point expansion.", "An atom of Fe has a shortest bond of 1.90 Å, against 2.11 in the starting structure. So it may have ended in a lower spin state than the real crystal's, and then the structure, moments and gap aren't the real one's.", "At its size, the gap in r²SCAN+rVV10 is typically 20 to 40% too narrow, by our tests, and can be under half the real one."]}, "run_times": {"this_property": ["Our DFT code, r²SCAN+rVV10 single point with density of states (29 atoms, 120 k-points, 630-point k-mesh for the density of states): 63 s on 16 vCPUs (AMD EPYC)."]}}